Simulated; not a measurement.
{"formula": "Rh2O3", "space_group": "R-3c", "property": "relaxed structure and ground state", "method": {"name": "RPBE", "program": "dft", "in_general": "The crystal is relaxed with density functional theory in a plane-wave PAW code, using RPBE, a GGA functional, with spin. DFT starts from a learned potential's guess (PET-MAD or PET-OMat) where that lies near the starting structure, and from the starting structure too where the guess goes far. A few collinear magnetic orders are tried wherever a moment survives, and the relaxation keeps the starting symmetry unless such an order lowers it. All this is at 0 K, for perfectly ordered crystals, without zero-point energy, spin–orbit coupling, a Hubbard U or long-range dispersion forces."}, "values": {"volume_Å3_per_atom": 11.11, "density_g_per_cm3": 7.58, "formation_energy_eV_per_atom": -0.51, "band_gap_eV": 0.54, "least_direct_gap_eV": 0.8, "magnetic_order": "none"}, "structure": {"cell": {"a": 5.214, "c": 14.162}, "sites": [["Rh", "12c", 0, 0, 0.1511], ["O", "18e", 0.2997, 0, 0.25]], "relaxed_in": "RPBE", "starting_structure": "a calculated one from the Materials Project", "before_relaxation": {"space_group": "R-3c", "cell": {"a": 5.143, "c": 13.887}, "sites": [["Rh", "12c", 0, 0, 0.1508], ["O", "18e", 0.2999, 0, 0.25]]}}, "notes_on_the_results": {"notes": ["Relaxed Rh₂O₃: space group R-3c, 10 atoms in the primitive cell, 11.11 Å³ per atom, 7.58 g/cm³", "Neighbours: Rh has 6 O (3 at 2.07 and 3 at 2.10 Å) [RhO₆ octahedron, angles 80 to 100°]. O has 4 Rh (2 at 2.07 and 2 at 2.10 Å). The shortest Rh–Rh distance is 2.80 Å.", "Formation energy: −0.510 eV per atom, from fcc Rh (space group Fm-3m) and O₂ molecules.", "Magnetism: no moments survive from a start with parallel spins.", "Band gap (RPBE): 0.54 eV, indirect, from Γ to the zone-boundary point k = (0, 0.5, 1). The least direct gap is 0.80 eV, at a point near k = (0, 0.15, 0.15). Here k is in the reciprocal axes of the conventional cell."]}, "run_times": {"this_calculation": ["RPBE single point, 3 runs (10 atoms): from 4 s (7×7×7 k-mesh) to 6 s (8×8×8 k-mesh) on 4 vCPUs, summing to 15 s.", "RPBE relaxation (10 atoms, 6×6×6 k-mesh, 6 steps): 19 s on 4 vCPUs (Intel Xeon).", "RPBE single point with band energies, 2 runs (10 atoms, 6×6×6 k-mesh): 4 s (bands at 19 k-points) and 9 s (bands at 117 k-points) on 4 vCPUs (Intel Xeon).", "Together these used 3.1 vCPU-minutes."]}}